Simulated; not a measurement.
{"formula": "GaS", "space_group": "P-6m2", "property": "point defect", "of": {"defect": "Br on S's site", "site": ["S", "2i", "2/3", "1/3", 0.1475]}, "method": {"name": "r²SCAN+rVV10 supercell at one k-point, searched from several starting structures in PBEsol, corrected for its size, and set against HSE06's band edges", "program": "VASP 6.6.1, with our DFT code for the band edges and the permittivity, and pydefect 0.10.1 for the correction"}, "notes": ["Charges from +1 to −1 were calculated, in a supercell of 56 atoms whose images lie 9.5 Å apart. There, at one mean-value k-point, away from Γ, VASP relaxed twelve defect structures with PBEsol, and then, with r²SCAN+rVV10, the best at each charge that the defect held. A relaxation stops, often at its first step in the second functional, once it is predicted to gain under 4 meV more in the first or 8 meV in the second, and that gain is counted. One that runs out of steps may have up to 50 meV left. The size correction (after Kumagai and Oba) uses a static permittivity of 5.4 to 9.5 by axis. Of two sites it is on the one that is lowest at a charge of +1, by 0.01 eV in PBEsol. Its other charges were started only there, and on another site its levels may differ.", "The remaining notes are on the crystal's structure and ground state.", "The gap in r²SCAN+rVV10 is typically 20 to 30% too narrow, by our tests."], "caution": "Some of these results are doubtful; see the notes after them.", "structure": {"cell": {"a": 3.58, "c": 15.522}, "sites": [["Ga", "2g", 0, 0, 0.0785], ["Ga", "2h", "1/3", "2/3", 0.4215], ["S", "2g", 0, 0, 0.3525], ["S", "2i", "2/3", "1/3", 0.1475]], "relaxed_in": "r²SCAN+rVV10", "starting_structure": "a calculated one from the Alexandria database"}, "values": {"host_band_gap_eV": 2.4, "stable_charges": [1, 0, -1], "transition_levels": [{"charges": "+1/0", "above_valence_band_eV": 1.67, "below_conduction_band_eV": 0.73}, {"charges": "0/-1", "above_valence_band_eV": 1.86, "below_conduction_band_eV": 0.54}], "formation_energy_with_fermi_level_at_valence_band_top_eV": {"+1": -0.14, "0": 1.53, "-1": 3.38}, "formation_energy_with_fermi_level_in_mid_gap_eV": 1.06, "growth_for_these_energies": {"favours_the_defect": "most", "chemical_potentials_from_elements_at_0_K_eV": {"Br": -1.26, "S": -1.55}, "in_equilibrium_with": ["elemental Ga", "solid GaBr₂ from Alexandria"]}, "unpaired_electrons": {"+1": 0, "0": 1, "-1": 0}, "capture_of_a_carrier": {"charge_before": 0, "captures": "hole", "zero_phonon_line_eV": 1.67, "relaxation_energy_eV": 0.66, "mean_phonon_energy_meV": 21, "huang_rhys_factor": 31.4, "classical_barrier_to_nonradiative_capture_eV": 0.39, "emission_peak_if_radiative_eV": 1.01, "emission_width_at_300_K_eV": 0.45}}, "ground_state": {"method": "r²SCAN+rVV10", "program": "our DFT code", "energy_above_hull_meV_per_atom": 0, "magnetic_order": "none"}, "notes_on_the_results": {"notes": ["Aligned by the mean electrostatic potential, HSE06's valence-band top lies 0.29 eV below r²SCAN+rVV10's, and its conduction-band bottom 0.20 eV above r²SCAN+rVV10's, whose gap is 1.91 eV with the supercell's settings. Unless it is said below, a deep level stays put while those edges move, so its depth changes by that edge's shift.", "At a charge of +1, it has 3 Ga at 2.58 Å, where S had 3 Ga at 2.33 Å. At a charge of 0, with one unpaired electron and 32% of the atoms' spin on one Ga, it has 2 Ga at 2.51 Å, where S had 3 Ga at 2.33 Å (of which 1 Ga is now 3.13 Å away), and one Ga atom has moved 0.8 Å away from the defect's site. At a charge of −1, it has 2 Ga at 2.48 to 2.51 Å, where S had 3 Ga at 2.33 Å (of which 1 Ga is now 3.56 Å away), and one Ga atom has moved 1.2 Å away from the defect's site.", "At a charge of 0 the defect can capture a hole from the valence-band top, which frees 1.67 eV. The atoms then move, by 4.9 amu^½ Å in mass-weighted distance, and give 0.66 eV to phonons, so the emission peaks at 1.01 eV. Of that relaxation, 0.07 eV is the correction for the cell's size, mostly for the ions' polarisation beyond it. The motion and its forces are only those within the cell. By the forces that set off that motion, the phonons' mean energy is 21 meV, and so the Huang–Rhys factor is 31. That makes the band 0.28 eV wide at half its height in the cold, and 0.45 eV at 300 K. The two states' parabolas cross 0.39 eV up, which is the classical barrier to capture without light. Any error in HSE06's gap passes into these energies. Stiff modes rule the phonons' mean energy, so the Huang–Rhys factor is a lower bound. In our tests in GaN, this method's emission peaks were 0.15 to 0.9 eV too low.", "Br₂ is taken as no richer than at 1000 K and 1 bar, and all else is at 0 K. With the Fermi level less than 0.14 eV above the valence-band top its energy is below zero, so it would form until it had pushed the Fermi level back.", "The charge 0 is stable by only 0.09 eV, which is within this method's error, so it may not be stable at all. Only the nearest neighbours are listed, so longer bonds may be left out."], "on_the_method": {"known_error": "Twenty donors' levels were 0.15 eV from measured ones on average, but the seven deeper than 0.1 eV were 0.4 off and the worst 1.4; formation energies were 0.5 eV off for Schottky and Frenkel pairs, nearly all in halides, and a like calculation of neutral oxygen vacancies was 0.8 eV off."}}, "run_times": {"this_property": ["Our DFT code, r²SCAN single point, 2 runs (8 atoms): 7 s (98 k-points) and 10 s (363 k-points) on 4 vCPUs (AMD EPYC).", "Our DFT code, r²SCAN single point with band energies, 2 runs (8 atoms, 98 k-points): 8 s (bands at 12 k-points) and 11 s (bands at 53 k-points) on 4 vCPUs (AMD EPYC).", "Our DFT code, HSE06 single point with band energies (8 atoms, 98 k-points, bands at 3 k-points): 39 s on 16 vCPUs (AMD EPYC).", "Our DFT code, r²SCAN single point with band energies (8 atoms, 128 k-points, bands at 4 k-points): 9 s on 4 vCPUs (Intel Xeon).", "Our DFT code, r²SCAN DFPT Γ-point phonons, permittivity and Born charges with their ground state (8 atoms, 128 k-points, further k-points of its own for the field's response): 27 s on 16 vCPUs (AMD EPYC).", "pydefect, finite-size charge corrections, 13 runs: 2 s each on 4 vCPUs (Intel Xeon), summing to 26 s.", "Its runs, timed or not, include those on the perfect crystal, and any on an element, but not those behind its hull of competing phases."]}}